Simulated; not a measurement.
{"formula": "Ac4CoCl5", "space_group": "Immm", "property": "relaxed structure and formation energy", "method": {"name": "r²SCAN+rVV10", "program": "dft", "known_error": "On compounds with a large volume per atom in our tests, it missed measured formation enthalpies by 0.06 eV per atom and volumes by 1.7% on average."}, "notes": ["The values with spin–orbit coupling rest on a further run, with no atom moved and the spins started along c. All the others leave it out.", "The hull is built from a list of measured and predicted phases of these elements, in the same method. Most of those were relaxed by a learned potential and then loosely by DFT, which in a few left the potential's cell as it was.", "In our tests the cohesive energies of 22 transition metals missed by 0.4 eV per atom on average, and a compound carries its elements' errors in proportion.", "The states at the Fermi level are averaged over about 0.1 eV.", "A label such as Ac1 counts that element's sites, in the structure's order.", "Our list of phases has no other structure of this formula, so none was compared.", "Actinium has no stable isotope, so this crystal is radioactive.", "Without a U, r²SCAN+rVV10 can turn an insulating oxide or halide with moments into a metal.", "r²SCAN+rVV10 can give a metal moments that are too large, or that the real one lacks, and can choose the wrong order.", "r²SCAN puts the magnetic metals Cr, Fe and Co too low in energy beside many of their compounds, so this crystal's energy above the hull may be too high."], "structure": {"cell": {"a": 4.212, "b": 8.557, "c": 17.387}, "sites": [["Co", "2a", 0, 0, 0], ["Ac", "4h", 0, 0.2734, 0.5], ["Ac", "4i", 0, 0, 0.1721], ["Cl", "2d", 0.5, 0, 0.5], ["Cl", "8l", 0, 0.2313, 0.3256]], "relaxed_in": "r²SCAN+rVV10", "before_relaxation": {"source": "a guess, made by putting other elements into a known structure and scaling its cell", "space_group": "C2/m", "cell": {"a": 19.382, "b": 4.075, "c": 8.81, "beta": 105.11}, "sites": [["Ac", "4i", 0.1525, 0, 0.0987], ["Ac", "4i", 0.4982, 0, 0.2104], ["Co", "2a", 0, 0, 0], ["Cl", "2c", 0, 0, 0.5], ["Cl", "4i", 0.327, 0, 0.153], ["Cl", "4i", 0.335, 0, 0.6413]]}}, "values": {"formation_energy_eV_per_atom": -1.894, "energy_above_hull_meV_per_atom": 84, "cohesive_energy_eV_per_atom": 4.58, "band_gap_eV": 0.0, "states_at_fermi_level_per_eV_per_atom": 0.25, "unenhanced_sommerfeld_coefficient_mJ_per_K2_per_mol_of_atoms": 0.59, "density_g_per_cm3": 6.07, "volume_Å3_per_atom": 31.33, "magnetic_order": "antiferromagnetic", "kind_of_order_is_decided_in_this_method": true, "net_moment_μB_per_formula_unit": 0.0, "formation_energy_with_spin_orbit_eV_per_atom": -1.885, "band_gap_with_spin_orbit_eV": 0.0, "states_at_fermi_level_with_spin_orbit_per_eV_per_atom": 0.27, "dimensions_of_bonding": 3, "is_polar": false, "nearest_neighbours_Å": {"Co–Ac": 2.86, "Ac–Cl": 3.05}, "neighbours": {"Co": "6 Ac (4 at 2.86 and 2 at 2.99 Å) [octahedron, angles 85 to 95°]", "Ac1": "2 Co at 2.86 Å and 4 Cl (2 at 3.05 and 2 at 3.15 Å)", "Ac2": "1 Co at 2.99 Å and 6 Cl (4 at 3.12 and 2 at 3.32 Å)", "Cl1": "4 Ac at 3.15 Å", "Cl2": "4 Ac (1 at 3.05, 2 at 3.12 and 1 at 3.32 Å)"}, "shortest_distances_of_other_pairs_Å": {"Ac–Ac": 3.88}, "lowest_mixture_of_other_formulas": [{"formula": "AcCl3", "space_group": "P6_3/m", "share_of_atoms": 0.667, "formation_energy_eV_per_atom": -2.962, "structure_is_from": "the Materials Project"}, {"formula": "Ac", "space_group": "P6_3/mmc", "share_of_atoms": 0.233, "formation_energy_eV_per_atom": -0.018, "lies_below_the_elements_reference": true, "structure_is_from": "the Materials Project"}, {"formula": "Co", "share_of_atoms": 0.1}], "energy_above_that_mixture_meV_per_atom": 84}, "notes_on_the_results": {"notes": ["DFT reaches this structure both by itself and after a learned potential has taken the relaxation's first steps. No distortion of lower symmetry was looked for, except any that an order of spins or orbitals brings, so the crystal may be unstable against one.", "The crystal's relaxation began in space group C2/m with 10 atoms in the primitive cell, and ended within 0.03 Å of the higher symmetry of space group Immm.", "Through its 4 Cl, Ac1 shares an edge with 1 Ac, and corners with 10 Ac (Ac–Cl–Ac 84 to 180°). Through its 6 Cl, Ac2 shares edges with 6 Ac, and corners with 6 Ac (Ac–Cl–Ac 84 to 150°). That count leaves out Co.", "The formation energy is relative to ferromagnetic fcc Co (lower in r²SCAN+rVV10 than its usual form), fcc Ac and Cl₂ molecules.", "It has no gap, as the valence and conduction bands overlap, by at least 0.21 eV.", "With spin–orbit coupling it has no gap, as the valence and conduction bands overlap by at least 0.25 eV. Without it there is none, as they overlap by at least 0.21 eV. The two overlaps come from different k-points, so a change in them needn't all be the coupling's."]}, "run_times": {"relaxation_and_ground_state": ["The learned potential PET-OMat, first guess at the structure, which DFT may not use (10 atoms): 15 s on 4 vCPUs (Intel Xeon).", "r²SCAN+rVV10 single point, 12 runs (10 atoms): from 46 s (64 k-points, light settings) to 4.8 min (80 k-points, spin-polarised, light settings) on 4 vCPUs (Intel Xeon), summing to 33 min.", "r²SCAN+rVV10 single point, 18 runs: from 47 s (10 atoms, 288 k-points) to 6.8 min (20 atoms, 48 k-points, spin-polarised, light settings) on 16 vCPUs (Intel Xeon), summing to 48 min.", "r²SCAN+rVV10 relaxation, 10 runs: from 1.8 min (10 atoms, 36 k-points, 12 steps) to 19 min (10 atoms, 135 k-points, spin-polarised, 17 steps) on 16 vCPUs, summing to 81 min.", "r²SCAN+rVV10 relaxation (10 atoms, 288 k-points, spin-polarised, 19 steps): 83 min on 32 vCPUs (Intel Xeon).", "r²SCAN+rVV10 relaxation, with its SCF unconverged (10 atoms, 288 k-points, spin-polarised, 3 steps): 13 min on 16 vCPUs (Intel Xeon).", "r²SCAN+rVV10 single point with band energies, 2 runs (20 atoms, 160 k-points, spin-polarised): 4.0 min (bands at 21 k-points) and 9.9 min (bands at 127 k-points) on 16 vCPUs (Intel Xeon).", "r²SCAN+rVV10 single point with density of states (20 atoms, 36 k-points, 288-point k-mesh for the density of states, spin-polarised): 2.9 min on 16 vCPUs (Intel Xeon).", "r²SCAN+rVV10+SOC single point with density of states, 2 runs (20 atoms, 36 k-points, 288-point k-mesh for the density of states): 47 to 52 min each on 16 vCPUs (Intel Xeon).", "r²SCAN+rVV10+SOC single point with band energies, 2 runs (20 atoms, 36 k-points, bands at 11 k-points): 22 to 23 min each on 16 vCPUs (Intel Xeon).", "Together these used 127 vCPU-hours."]}}